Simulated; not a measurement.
{"formula": "Ce2Ir3Si5", "space_group": "Ibam", "property": "plasma frequency and Fermi velocity", "method": {"name": "r²SCAN", "program": "The DFT code and BoltzTraP2 26.3.1", "known_error": "In our tests on 28 metals, its plasma frequencies missed the measured ones by 13% in the median and were mostly too high, most of all in the magnets Fe and FeSn, at 1.7 and 2.6 times the measured."}, "notes": ["BoltzTraP2 interpolated the bands from 832 irreducible k-points. The sums over the Fermi surface are at 300 K, without spin–orbit coupling. The plasma frequency is Drude's, unscreened. All electrons are taken to have one mean free path λ, which isn't calculated. Correlations that make electrons heavier are left out.", "These are the figures of the magnetic order that is given, and can change much with that order.", "Where Ce's 4f states lie at the Fermi level, their correlation can make the real velocity and plasma frequency far lower.", "The remaining notes are on the crystal's structure and ground state.", "r²SCAN leaves the 4f electron of trivalent Ce at the Fermi level, which can make an insulator a metal. A partly filled 4f shell has several states in r²SCAN, and a calculation can end in one that is up to 0.1 eV per atom above the lowest.", "r²SCAN can give a metal moments that are too large, or that the real one lacks, and can choose the wrong order."], "structure": {"cell": {"a": 10.005, "b": 11.546, "c": 5.892}, "sites": [["Ce", "8j", 0.2304, 0.3698, 0], ["Ir", "4a", 0, 0, 0.25], ["Ir", "8j", 0.1146, 0.6391, 0], ["Si", "4b", 0.5, 0, 0.25], ["Si", "8g", 0, 0.2283, 0.25], ["Si", "8j", 0.1515, 0.1076, 0]], "relaxed_in": "r²SCAN", "starting_structure": "a calculated one from the Materials Project"}, "values": {"plasma_frequency_eV": 1.36, "rms_fermi_velocity_1e5_m_per_s": 1.44, "resistivity_times_mean_free_path_1e-16_ohm_m2": 46.7, "lowest_plasma_frequency_eV": 0.88, "highest_plasma_frequency_eV": 1.94, "resistivity_times_mean_free_path_along_best_axis_1e-16_ohm_m2": 28.0, "resistivity_times_mean_free_path_along_worst_axis_1e-16_ohm_m2": 91.7}, "ground_state": {"method": "r²SCAN", "program": "dft", "energy_above_hull_meV_per_atom": 0, "magnetic_order": "antiferromagnetic"}, "notes_on_the_results": {"notes": ["The plasma frequency is 1.94 eV along c, 1.01 along b and 0.88 along a, with a root mean square of 1.36. On their own k-mesh, these sums have 0.58 states per eV and atom at the Fermi level.", "The resistivity times λ is 28.0 × 10⁻¹⁶ Ω m² along c, 57.1 along b and 91.7 along a, with a harmonic mean of 46.7."]}, "run_times": {"this_property": ["r²SCAN single point with band energies, 8 runs (20 atoms, 288 k-points, spin-polarised): from 4.0 min (bands at 51 k-points) to 8.4 min (bands at 416 k-points) on 16 vCPUs (AMD EPYC), summing to 50 min.", "BoltzTraP2, band interpolation and Boltzmann transport, 4 runs (20 atoms, 20 bands): from 4 s (51 irreducible k-points) to 11 s (832 irreducible k-points) on 4 vCPUs (AMD EPYC), summing to 27 s.", "Together these used 13 vCPU-hours."]}}